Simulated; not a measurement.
{"formula": "Zr4CuGa3", "space_group": "Pmm2", "property": "orbital make-up of the electronic states", "method": {"name": "r²SCAN, with Löwdin's projections of the states", "program": "our DFT code", "known_error": "In our tests on 61 crystals, our DFT code and VASP agreed within 0.05 eV on a centre and 1 point on a share nine times in ten, but another choice of orbitals often changes a share by 10 to 60% of itself, and typically moves a centre by 0.1 eV, or by 0.3 for an early metal's d and 0.7 for a metal's p."}, "notes": ["Our DFT code projects the states on free atoms' orbitals, made orthogonal by Löwdin's method, and our own script averages over energy, so counts and shares are approximate.", "A shell's centre is the mean energy of the middle 80% of its filled states, over all its element's atoms, and its marks are the means around their 10% and 90% points. Its count includes its share of the bonds, so a formally empty shell has one too.", "Energies are from the Fermi level, and states are counted down to −12 eV, or −17 for Zr 4d, Ga 4s and Ga 4p. A shell may have gaps between its marks, so its centre is a mean and needn't be a level. Weight in a distant band can pull a mark far out, and the centre too.", "Densities of states are of both spins, and are converged to about 5%, except beside narrow peaks and in dips. Those at the Fermi level are averaged over about 0.1 eV, so beside a steep edge they take in its tail.", "The rest of the states lies in shells that aren't named, such as most elements' outer s, or in no orbital, as between the atoms. Most metals' empty p shells aren't projected on, so their neighbours' counts and shares take in part of that weight."], "values": {"filled_shells": {"Zr 4d": {"electrons_per_atom": 3.0, "centre_eV": -1.48, "lower_mark_eV": -4.8, "upper_mark_eV": -0.2}, "Cu 3d": {"electrons_per_atom": 9.6, "centre_eV": -3.39, "lower_mark_eV": -3.8, "upper_mark_eV": -2.7}, "Ga 4s": {"electrons_per_atom": 1.1, "centre_eV": -6.57, "lower_mark_eV": -8.6, "upper_mark_eV": -3.0}, "Ga 4p": {"electrons_per_atom": 2.5, "centre_eV": -2.25, "lower_mark_eV": -5.7, "upper_mark_eV": -0.6}}, "states_at_the_fermi_level_per_eV_per_atom": 0.88, "mean_states_per_eV_per_atom_in_ranges_from_the_fermi_level": {"−1.5 to 0 eV": 0.96, "−0.3 to 0 eV": 0.97, "0 to 0.3 eV": 0.78, "0 to 1.5 eV": 0.5}, "shares_at_the_fermi_level_percent": {"Zr 4d": 78, "Ga 4p": 12, "Cu 3d": 4, "the rest": 6}, "states_at_the_fermi_level_per_eV_per_atom_of_its_element": {"Zr 4d": 1.37, "Cu 3d": 0.28, "Ga 4s": 0.011, "Ga 4p": 0.27}}, "structure": {"cell": {"a": 3.841, "b": 3.844, "c": 10.247}, "sites": [["Zr", "1a", 0, 0, 0], ["Zr", "1b", 0, 0.5, 0.2941], ["Zr", "1c", 0.5, 0, 0.5043], ["Zr", "1d", 0.5, 0.5, 0.7923], ["Cu", "1a", 0, 0, 0.7254], ["Ga", "1b", 0, 0.5, 0.5714], ["Ga", "1c", 0.5, 0, 0.2274], ["Ga", "1d", 0.5, 0.5, 0.0686]], "relaxed_in": "r²SCAN", "starting_structure": "a calculated one from the Alexandria database"}, "ground_state": {"method": "r²SCAN", "program": "our DFT code", "energy_above_hull_meV_per_atom": 48, "magnetic_order": "none"}, "notes_on_the_results": {"notes": ["Within 1.5 eV of the Fermi level the density of states, per eV and atom and averaged over about 0.1 eV, is highest (1.14) at −0.60 eV. It stays above half of that from −1.63 to +0.62 eV, which reaches beyond those 1.5 eV. Within 1.5 eV of the Fermi level it is lowest (0.26) at +1.40 eV."]}, "run_times": {"this_property": ["Our DFT code, r²SCAN single point with density of states (8 atoms, 324 k-points, 2,023-point k-mesh for the density of states): 35 s on 16 vCPUs (AMD EPYC)."]}}